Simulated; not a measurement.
{"formula": "FeTe2", "space_group": "Pa-3", "property": "surface energy and work function", "of": {"face": "(1 1 0)", "termination": "half a plane of Te, with FeTe at 1.21 Å and Te at 2.39 Å beneath it as cut"}, "method": {"name": "r²SCAN on a slab", "program": "dft", "known_error": "In our r²SCAN tests on four faces of Fe and Ni, work functions were 0.25 to 1.0 eV too low, and Fe's mean surface energy matched measurement; other magnets' are untested."}, "notes": ["The slab was started in the crystal's magnetic order, and no other was tried at the face.", "The surface stress is rough: in our test on one face of a metal, it went from 0.8 to 1.9 N/m with the mesh and the thickness.", "The moments are sizes, for each element's outermost atoms, however deep those lie. Each is within a sphere whose radius is about 0.4 of its atom's shortest bond, so a change in that bond at the face changes the value by that alone.", "The cut leaves half of one plane on each side, and a face that ends in a whole plane can have very different values.", "The cut breaks 9.5 Fe–Te (2.75 to 2.79 Å) and 3.2 Te–Te (2.83 Å) bonds per nm², for the two new faces together.", "The slab is bare and stoichiometric. A learned potential (PET-OMat) chose its cut and starting positions, from which r²SCAN relaxed it. A reconstruction may have been missed, and no other thickness was tried.", "The values leave out spin–orbit coupling.", "The remaining notes are on the crystal's structure and ground state.", "r²SCAN can give a metal moments that are too large, or that the real one lacks, and can choose the wrong order."], "caution": "The crystal's structure or ground state is in some doubt; see the notes after the results.", "values": {"surface_energy_J_per_m2": 0.44, "work_function_eV": 4.99, "tensile_surface_stress_averaged_over_directions_N_per_m": 0.3, "outer_atoms_move_out_from_slab_middle_A": {"Te": -0.08}, "moment_within_spheres_of_topmost_atoms_μB": {"Fe": 3.29}, "their_moment_within_spheres_in_the_crystal_μB": {"Fe": 3.18}}, "structure": {"cell": {"a": 6.667}, "sites": [["Fe", "4a", 0, 0, 0], ["Te", "8c", 0.3775, 0.3775, 0.3775]], "relaxed_in": "r²SCAN", "starting_structure": "a calculated one from the Materials Project", "slab": {"atoms": 36, "thickness_A": 14.1, "surface_cell": {"a": 6.68, "b": 9.42, "gamma": 90.0}}}, "ground_state": {"method": "r²SCAN", "program": "dft", "energy_above_hull_meV_per_atom": 47, "magnetic_order": "antiferromagnetic"}, "notes_on_the_results": {"notes": ["The remaining notes are on the crystal's structure and ground state.", "Another structure of this formula, one from the Materials Project in space group Pnnm, lies 23 meV per atom below the crystal.", "In its magnetic order, a distortion strains the crystal by up to 0.4% and shifts atoms by up to 0.03 Å, which is averaged out in the structure that is given."]}, "run_times": {"this_property": ["The learned potential PET-OMat, first guess at the structure, which DFT may not use (12 atoms): 11 s on 4 vCPUs (Intel Xeon).", "The learned potential PET-OMat, screening and relaxations of candidate slabs, 4 runs (at most 96 atoms): from 59 s (1 face) to 5.1 min (8 faces) on 16 vCPUs, summing to 8.8 min.", "r²SCAN relaxation in a fixed cell, 4 runs (spin-polarised, cell with vacuum): from 2.4 min (24 atoms, 36 k-points, 5 steps) to 7.7 min (36 atoms, 24 k-points, 8 steps) on 16 vCPUs, summing to 22 min.", "r²SCAN single point, 7 runs (spin-polarised): from 57 s (12 atoms, 756 k-points) to 6.1 min (36 atoms, 36 k-points, cell with vacuum) on 16 vCPUs (AMD EPYC), summing to 19 min.", "Together these used 13 vCPU-hours.", "These runs were for 4 cuts of its faces together."]}}